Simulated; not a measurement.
{"formula": "RhPt5Cu2", "space_group": "Pbam", "property": "orbital make-up of the electronic states", "method": {"name": "r²SCAN, with Löwdin's projections of the states", "program": "our DFT code", "known_error": "In our tests on 61 crystals, our DFT code and VASP agreed within 0.05 eV on a centre and 1 point on a share nine times in ten, but another choice of orbitals often changes a share by 10 to 60% of itself, and typically moves a centre by 0.1 eV, or by 0.3 for an early metal's d and 0.7 for a metal's p."}, "notes": ["Our DFT code projects the states on free atoms' orbitals, made orthogonal by Löwdin's method, and our own script averages over energy, so counts and shares are approximate.", "A shell's centre is the mean energy of the middle 80% of its filled states, over all its element's atoms, and its marks are the means around their 10% and 90% points. Its count includes its share of the bonds, so a formally empty shell has one too.", "Energies are from the Fermi level, and states are counted down to −12 eV. A shell may have gaps between its marks, so its centre is a mean and needn't be a level. Weight in a distant band can pull a mark far out, and the centre too.", "Densities of states are of both spins, and are converged to about 5%, except beside narrow peaks and in dips. Those at the Fermi level are averaged over about 0.1 eV, so beside a steep edge they take in its tail.", "The rest of the states lies in shells that aren't named, such as most elements' outer s, or in no orbital, as between the atoms. Most metals' empty p shells aren't projected on, so their neighbours' counts and shares take in part of that weight.", "These states are calculated without spin–orbit coupling, which would split Pt 5d."], "values": {"filled_shells": {"Rh 4d": {"electrons_per_atom": 8.3, "centre_eV": -2.48, "lower_mark_eV": -5.5, "upper_mark_eV": -0.4}, "Pt 5d": {"electrons_per_atom": 9.0, "centre_eV": -3.49, "lower_mark_eV": -6.0, "upper_mark_eV": -0.8}, "Cu 3d": {"electrons_per_atom": 9.7, "centre_eV": -2.4, "lower_mark_eV": -4.2, "upper_mark_eV": -0.9}}, "states_at_the_fermi_level_per_eV_per_atom": 0.69, "mean_states_per_eV_per_atom_in_ranges_from_the_fermi_level": {"−1.5 to 0 eV": 1.39, "−0.3 to 0 eV": 0.72, "0 to 0.3 eV": 0.76, "0 to 1.5 eV": 0.54}, "shares_at_the_fermi_level_percent": {"Pt 5d": 56, "Rh 4d": 21, "Cu 3d": 9, "the rest": 14}, "states_at_the_fermi_level_per_eV_per_atom_of_its_element": {"Rh 4d": 1.18, "Pt 5d": 0.62, "Cu 3d": 0.24}}, "structure": {"cell": {"a": 5.441, "b": 10.884, "c": 3.846}, "sites": [["Rh", "2a", 0, 0, 0], ["Pt", "2c", 0, 0.5, 0], ["Pt", "4g", 0.0008, 0.2477, 0], ["Pt", "4h", 0.2475, 0.8777, 0.5], ["Cu", "4h", 0.2493, 0.6254, 0.5]], "relaxed_in": "r²SCAN", "starting_structure": "a calculated one from the Alexandria database"}, "ground_state": {"method": "r²SCAN", "program": "our DFT code", "energy_above_hull_meV_per_atom": 17, "magnetic_order": "none"}, "notes_on_the_results": {"notes": ["Within 1.5 eV of the Fermi level the density of states, per eV and atom and averaged over about 0.1 eV, is highest (2.18) at −0.85 eV. Within 1.5 eV of the Fermi level it is lowest (0.16) at the upper end of that range."]}, "run_times": {"this_property": ["Our DFT code, r²SCAN single point with density of states (16 atoms, 252 k-points, 1,224-point k-mesh for the density of states): 42 s on 16 vCPUs (AMD EPYC)."]}}